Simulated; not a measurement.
{"formula": "Y6CoZn", "space_group": "I4/mmm", "property": "Bader charges", "method": {"name": "r²SCAN, with Bader's analysis of the density", "program": "our DFT code", "known_error": "In our tests on over 100 crystals, our DFT code's and VASP's mean charges of an element differed by 0.01 e in the median, and by about 0.3 e at most, in perchlorates, where our DFT code's match a calculation with all the electrons."}, "notes": ["Sites are numbered by element in the order of the structure's list, and are given only where an element's atoms differ by 0.05 e or more.", "A Bader charge is not an oxidation state: in a salt it's usually smaller, and in an alloy it also counts how the atoms share the space.", "Our own script averages the atoms' charges, and gives any maximum of the density on a bond between two like atoms of a non-metal or metalloid to those atoms.", "Electrons between the atoms, as in an electride, count as an atom's unless the density has a maximum there.", "The remaining notes are on the crystal's structure and ground state.", "r²SCAN puts the magnetic metals Cr, Fe and Co too low in energy beside many of their compounds, so one that has been made can seem unstable, most of all where that element is among its competing phases.", "A non-collinear magnetic order, of which none was calculated, may be lower.", "r²SCAN can give a metal moments that are too large, or that the real one lacks, and can choose the wrong order."], "caution": "The crystal's structure or ground state is in some doubt; see the notes after the results.", "structure": {"cell": {"a": 4.99, "c": 17.754}, "sites": [["Y", "4e", 0, 0, 0.2505], ["Y", "8g", 0, 0.5, 0.0954], ["Co", "2a", 0, 0, 0], ["Zn", "2b", 0, 0, 0.5]], "relaxed_in": "r²SCAN", "starting_structure": "a calculated one from the Alexandria database"}, "values": {"mean_charges_e": {"Y": 0.64, "Co": -1.99, "Zn": -1.85}, "charges_of_unlike_sites_e": {"Y1": -0.05, "Y2": 0.98}, "mean_basin_volumes_Å3": {"Y": 26.7, "Co": 30.5, "Zn": 30.1}}, "ground_state": {"method": "r²SCAN", "program": "our DFT code", "energy_above_hull_meV_per_atom": 54, "magnetic_order": "antiferromagnetic"}, "notes_on_the_results": {"notes": ["The remaining notes are on the crystal's structure and ground state.", "In its magnetic order, a distortion strains the crystal by up to 0.5% and shifts atoms by up to 0.05 Å, which is averaged out in the structure that is given."]}, "run_times": {"this_property": ["Our DFT code, r²SCAN single point with Bader charges (16 atoms, 288 k-points, spin-polarised): 6.0 min on 16 vCPUs (Intel Xeon)."]}}